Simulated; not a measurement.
{"formula": "Ti2Te3Se", "space_group": "Pm", "property": "electric field gradients and quadrupole couplings", "method": {"name": "r²SCAN+rVV10", "program": "dft", "known_error": "In our tests on 74 crystals, 83 quadrupole couplings of various elements lay typically 10% from the measured ones, and within 25% four times in five, though small ones can be far off."}, "notes": ["The gradients are for atoms at rest. Vzz is the tensor's principal value of largest size. A coupling is the size of eQVzz/h, for the isotope's tabulated quadrupole moment Q (Stone, IAEA, INDC(NDS)-0833, 2021). A site's number counts its element's sites in the structure's order.", "Spin–orbit coupling is left out, which can move the gradients at and beside Te. In our tests it moved some heavy elements' by next to nothing, and Bi's in Bi₂Se₃ by over half.", "At Te1, Te2, Te3 and Se, a coarser mesh of k-points may change the gradient by up to a quarter, or by 0.04 × 10²¹ V/m² where it is small."], "values": {"sites": {"Ti1": {"Vzz_1e21_V_per_m2": -2.25, "asymmetry": 0.34, "Vzz_axis": "along c", "isotope": "49Ti", "quadrupole_coupling_size_MHz": 13.4, "highest_NQR_line_MHz": 2.84}, "Ti2": {"Vzz_1e21_V_per_m2": -2.82, "asymmetry": 0.16, "Vzz_axis": "along c", "isotope": "49Ti", "quadrupole_coupling_size_MHz": 16.8, "highest_NQR_line_MHz": 3.59}, "Te1": {"Vzz_1e21_V_per_m2": -13.7, "asymmetry": 0.02}, "Te2": {"Vzz_1e21_V_per_m2": 7.32, "asymmetry": 0.51}, "Te3": {"Vzz_1e21_V_per_m2": -14.8, "asymmetry": 0.09}, "Se": {"Vzz_1e21_V_per_m2": 2.47, "asymmetry": 0.58}}}, "structure": {"cell": {"a": 6.444, "b": 3.71, "c": 6.584, "beta": 90.28}, "sites": [["Ti", "1a", 0, 0, 0], ["Ti", "1b", 0.4832, 0.5, 0.9938], ["Te", "1a", 0.3224, 0, 0.7235], ["Te", "1a", 0.6597, 0, 0.2505], ["Te", "1b", 0.8233, 0.5, 0.7342], ["Se", "1b", 0.1592, 0.5, 0.2133]], "relaxed_in": "r²SCAN+rVV10", "starting_structure": "a calculated one from the Open Quantum Materials Database"}, "ground_state": {"method": "r²SCAN+rVV10", "program": "dft", "energy_above_hull_meV_per_atom": 6, "magnetic_order": "none"}, "run_times": {"this_property": ["r²SCAN+rVV10 single point with electric field gradients, 2 runs (6 atoms): 17 s (1,176 k-points) and 37 s (2,430 k-points) on 16 vCPUs (AMD EPYC)."]}}